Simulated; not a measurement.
{"formula": "KCd(CO3)F", "space_group": "P-6c2", "property": "band gap", "method": {"name": "HSE06, without phonons or spin–orbit coupling, but for the values that name the coupling", "program": "dft"}, "notes": ["Coordinates of k are in the reciprocal axes of the conventional cell."], "caution": "The crystal's structure or ground state is in some doubt; see the notes after the results.", "structure": {"cell": {"a": 5.124, "c": 8.9}, "sites": [["K", "2a", 0, 0, 0], ["Cd", "2d", "1/3", "2/3", 0.25], ["C", "2f", "2/3", "1/3", 0.25], ["O", "6k", 0.3858, 0.1308, 0.25], ["F", "2c", "1/3", "2/3", 0]], "relaxed_in": "r²SCAN", "starting_structure": "a measured one from the Crystallography Open Database"}, "values": {"band_gap_eV": 4.92, "gap_type": "direct", "valence_top_at": "Γ", "conduction_bottom_at": "Γ", "least_direct_gap_eV": 4.92, "band_gap_with_spin_orbit_eV": 4.92}, "measured": ["Measured on KCdCO3F (P-6m2): optical gap 5.46 eV (powder, UV-vis diffuse reflectance).", "Measured on KCdCO3F (P-6m2): optical gap 5.11 eV (powder, diffuse reflectance)."], "ground_state": {"method": "r²SCAN", "program": "dft", "energy_above_hull_meV_per_atom": 0, "band_gap_eV": 3.7, "magnetic_order": "none"}, "notes_on_the_results": {"notes": ["The valence bands are as high at a point near k = (0.25, 0, 0), to within 0.01 eV.", "Spin–orbit coupling doesn't change the gap in r²SCAN on this structure, and so is taken not to change HSE06's.", "The remaining notes are on the crystal's structure and ground state.", "Learned potentials relaxed some other structures of this formula and put them higher, and DFT didn't calculate them, so one may still be lower."], "on_the_method": {"known_error": "In our tests on crystals other than halides to which it gave 4 to 6 eV, HSE06 missed 14 measured band gaps by 0.4 eV on average, nearly always too narrow, and 28 edges of absorption by as much, either way."}}, "run_times": {"this_property": ["HSE06 single point with band energies (14 atoms, 48 k-points, bands at 5 k-points): 33 s on 16 vCPUs (AMD EPYC).", "r²SCAN+SOC single point with band energies (14 atoms, 75 k-points, with a search for the band edges over many further k-points): 20 s on 16 vCPUs (AMD EPYC).", "Together these used 14 vCPU-minutes.", "Of these, the runs added for a study of the band edges with spin–orbit coupling (methods run: r²SCAN+SOC) used 5.3 vCPU-minutes.", "A calculation may also rest on runs that weren't added for it."]}}